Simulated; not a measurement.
{"formula": "Hg2Tl7", "space_group": "P-3m1", "property": "electric field gradients and quadrupole couplings", "method": {"name": "r²SCAN", "program": "dft", "known_error": "In our tests on 74 crystals, 83 quadrupole couplings of various elements lay typically 10% from the measured ones, and within 25% four times in five, though small ones can be far off."}, "notes": ["Spin–orbit coupling is left out, which can move the gradients at and beside Hg and Tl. In our tests it moved some heavy elements' by next to nothing, and Bi's in Bi₂Se₃ by over half."], "caution": "Some of these results are doubtful; see the notes after them.", "structure": {"cell": {"a": 5.515, "c": 10.035}, "sites": [["Hg", "2d", "1/3", "2/3", 0.164], ["Tl", "1a", 0, 0, 0], ["Tl", "2c", 0, 0, 0.3318], ["Tl", "2d", "1/3", "2/3", 0.4838], ["Tl", "2d", "1/3", "2/3", 0.8356]], "relaxed_in": "r²SCAN", "starting_structure": "a calculated one from the Alexandria database"}, "values": {"sites": null}, "ground_state": {"method": "r²SCAN", "program": "dft", "energy_above_hull_meV_per_atom": 6, "magnetic_order": "none"}, "notes_on_the_results": {"notes": ["The gradients are for atoms at rest. Vzz is the tensor's principal value of largest size, in 10²¹ V/m², and η its asymmetry. C_Q is the size of eQVzz/h, for ²⁰¹Hg, which has spin 3/2 and Q = +387 mb (Stone, IAEA, INDC(NDS)-0833, 2021). A site's number counts its element's sites in the structure's order. None is given as a value, since a gradient at Hg didn't settle.", "The gradient at Hg didn't settle, since its Vzz of about +0.61 changes by 0.26 on a coarser mesh of k-points.", "Vzz at other sites: Tl1 −14.1, Tl2 −10.1, Tl3 +8.45, Tl4 +5.22.", "At another element's site that isn't called unsure, a coarser mesh of k-points may change the gradient by up to a quarter, or by 0.04 × 10²¹ V/m² where it is small."]}, "run_times": {"this_property": ["r²SCAN single point with electric field gradients, 2 runs (9 atoms, 800 eV cutoff): 25 s (1,800 k-points) and 29 s (972 k-points) on 16 vCPUs."]}}